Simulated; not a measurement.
{"formula": "Ba3As4", "space_group": "Fdd2", "property": "large polarons", "method": {"name": "r²SCAN+rVV10, by Fröhlich's model and Feynman's solution of it, from the band masses, the Born charges and the vibrations at Γ, with the response to a field in r²SCAN", "program": "dft", "known_error": "In our tests on six simple semiconductors and halides, the electrons' coupling lay within 20% of the value that follows from measurements in five (listed by Devreese, arXiv:cond-mat/0004497) and was half of it in CuCl (whose measured phonon we took from memory), and holes, edges of d or f bands and compounds of Pb, Bi or Po weren't tested."}, "notes": ["Spin–orbit coupling is left out. Where an edge is made of the levels of As, other than s levels, it can change that carrier's mass severalfold, and the other values change with the mass.", "Masses are in electron masses, at the polar phonons' energy from each band edge, and α is the Fröhlich coupling. The model leaves out short-range forces, which can trap a carrier whatever its α.", "Here k is in the reciprocal vectors of the cell that is given."], "caution": "Some of these results are doubtful; see the notes after them.", "values": {"electron_frohlich_coupling": 1.19, "electron_polaron_binding_meV": 20, "electron_polaron_mass_m_e": 0.84, "hole_frohlich_coupling": 1.3, "hole_polaron_binding_meV": 22, "hole_polaron_mass_m_e": 1.1, "mean_longitudinal_polar_phonon_meV": 17}, "structure": {"cell": {"a": 15.421, "b": 18.823, "c": 6.309}, "sites": [["Ba", "8a", 0, 0, 0], ["Ba", "16b", -0.001, 0.1675, 0.4907], ["As", "16b", 0.083, 0.0002, 0.4967], ["As", "16b", 0.0901, 0.3288, 0.498]], "relaxed_in": "r²SCAN+rVV10", "starting_structure": "a calculated one, made by putting other elements into a structure from the Materials Project or the Crystallography Open Database and relaxing it with the learned potential PET-OMat"}, "ground_state": {"method": "r²SCAN+rVV10", "program": "dft", "energy_above_hull_meV_per_atom": 0, "magnetic_order": "none"}, "notes_on_the_results": {"notes": ["ε∞ is 9.21 and ε₀ is 16.2, and 1/ε∞ − 1/ε₀, as a mean over directions, is 0.0472. The longitudinal polar modes that screen most lie between 11 and 19 meV.", "Electrons, at Γ: the conductivity mass is 0.66, and α uses ⟨√m⟩² = 0.74. Summed over the polar modes, α is 1.19, and with a mean phonon of 17 meV the length √(ħ/2mω) is 17.5 Å. The polaron is bound by 20.2 meV, and its mass is 0.84. With the band's anisotropy, the coupling is taken to add to the polaron's mass as α = 1.33 would in a round band. By direction and band, the masses run from about 0.36 to 1.5 or more, so one mass stands for them only roughly.", "Holes, at Γ: the conductivity mass is 0.90, and α uses ⟨√m⟩² = 0.91. Summed over the polar modes, α is 1.30, and with a mean phonon of 17 meV the length √(ħ/2mω) is 15.8 Å. The polaron is bound by 22.1 meV, and its mass is 1.1. Another valley at a point near k = (0.22, 1, 0.26), 0.15 eV further from the gap, is left out.", "With so narrow a calculated gap, ε∞ and a light band's mass can be far off, and the polarons' values with them.", "The remaining notes are on the crystal's structure and ground state.", "At its size, the gap in r²SCAN+rVV10 is typically 20 to 40% too narrow, by our tests, and can be under half the real one."]}, "run_times": {"this_property": ["r²SCAN+rVV10 finite-difference Γ-point phonons with their ground state (14 atoms, 81 k-points): 1.8 min on 16 vCPUs (AMD EPYC).", "r²SCAN DFPT permittivity and Born charges with their ground state (14 atoms, 81 k-points, further k-points of its own for the field's response): 2.3 min on 16 vCPUs (Intel Xeon).", "r²SCAN+rVV10 single point with band energies, 3 runs (14 atoms, 48 k-points): from 11 s (bands at 56 k-points) to 31 s (bands at 15 k-points) on 16 vCPUs, summing to 59 s.", "r²SCAN+rVV10 single point with band energies (14 atoms, 48 k-points, bands at 11 k-points): 49 s on 4 vCPUs (Intel Xeon).", "Together these used 84 vCPU-minutes."]}}